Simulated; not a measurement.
{"formula": "Rb2NaReO4", "space_group": "I-4", "property": "orbital make-up of the electronic states", "method": {"name": "r²SCAN, with Löwdin's projections of the states", "program": "our DFT code", "known_error": "In our tests on 61 crystals, our DFT code and VASP agreed within 0.05 eV on a centre and 1 point on a share nine times in ten, but another choice of orbitals often changes a share by 10 to 60% of itself, and typically moves a centre by 0.1 eV, or by 0.3 for an early metal's d and 0.7 for a metal's p."}, "notes": ["Our DFT code projects the states on free atoms' orbitals, made orthogonal by Löwdin's method, and our own script averages over energy, so counts and shares are approximate.", "A shell's centre is the mean energy of the middle 80% of its filled states, over all its element's atoms, and its marks are the means around their 10% and 90% points. Its count includes its share of the bonds, so a formally empty shell has one too.", "What a shell has below the lowest energy that is counted, as in the 2s bands of N, O and F, is left out, so its count can be short.", "Energies are from the valence-band top, and states are counted down to −12 eV, or −17 for Rb 4p. A shell may have gaps between its marks, so its centre is a mean and needn't be a level. Weight in a distant band can pull a mark far out, and the centre too.", "The shares of the highest filled and the lowest empty state are means over any states that are degenerate with them. Those within 0.3 eV can differ, since a flatter band nearby can outweigh that state.", "The rest of the states lies in shells that aren't named, such as most elements' outer s, or in no orbital, as between the atoms. Most metals' empty p shells aren't projected on, so their neighbours' counts and shares take in part of that weight.", "These states are calculated without spin–orbit coupling, which would split Rb 4p and Re 5d.", "The remaining notes are on the crystal's structure and ground state.", "The gap in r²SCAN is typically 20 to 30% too narrow, by our tests."], "structure": {"cell": {"a": 6.268, "c": 7.555}, "sites": [["Rb", "2a", 0, 0, 0], ["Rb", "2c", 0, 0.5, 0.25], ["Na", "2b", 0, 0, 0.5], ["Re", "2d", 0, 0.5, 0.75], ["O", "8g", 0.145, 0.2633, 0.6808]], "relaxed_in": "r²SCAN", "starting_structure": "a calculated one from the Alexandria database"}, "values": {"filled_shells": {"Rb 4p": {"electrons_per_atom": 6.0, "centre_eV": -11.31, "lower_mark_eV": -11.6, "upper_mark_eV": -11.0}, "Re 5d": {"electrons_per_atom": 4.4, "centre_eV": -4.68, "lower_mark_eV": -6.3, "upper_mark_eV": -0.1}, "O 2p": {"electrons_per_atom": 5.0, "centre_eV": -3.92, "lower_mark_eV": -6.1, "upper_mark_eV": -2.3}}, "shares_within_0.3_eV_of_the_valence_band_top_percent": {"Re 5d": 45, "O 2p": 30, "the rest": 25}, "shares_within_0.3_eV_of_the_conduction_band_bottom_percent": {"Re 5d": 54, "O 2p": 32, "the rest": 13}, "shares_of_the_highest_filled_state_percent": {"Re 5d": 47, "O 2p": 29, "the rest": 23}, "shares_of_the_lowest_empty_state_percent": {"Re 5d": 52, "O 2p": 26, "the rest": 22}}, "ground_state": {"method": "r²SCAN", "program": "our DFT code", "energy_above_hull_meV_per_atom": 36, "magnetic_order": "none"}, "notes_on_the_results": {"notes": ["The highest energy at which Rb 4p holds most of the states is −10.96 eV, and the next band begins 4.35 eV above that."]}, "run_times": {"this_property": ["Our DFT code, r²SCAN single point with density of states (8 atoms, 6×6×6 k-mesh, 13×13×13 k-mesh for the density of states): 23 s on 16 vCPUs (Intel Xeon)."]}}